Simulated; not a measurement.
{"formula": "ThMn12", "space_group": "I-4m2", "property": "Bader charges", "method": {"name": "r²SCAN, with Bader's analysis of the density", "program": "our DFT code", "known_error": "In our tests on over 100 crystals, our DFT code's and VASP's mean charges of an element differed by 0.01 e in the median, and by about 0.3 e at most, in perchlorates, where our DFT code's match a calculation with all the electrons."}, "notes": ["Sites are numbered by element in the order of the structure's list, and are given only where an element's atoms differ by 0.05 e or more.", "A Bader charge is not an oxidation state: in a salt it's usually smaller, and in an alloy it also counts how the atoms share the space.", "Our own script averages the atoms' charges, and gives any maximum of the density on a bond between two like atoms of a non-metal or metalloid to those atoms.", "Electrons between the atoms, as in an electride, count as an atom's unless the density has a maximum there.", "The values leave out spin–orbit coupling.", "The remaining notes are on the crystal's structure and ground state.", "A non-collinear magnetic order, of which none was calculated, may be lower.", "r²SCAN can give a metal moments that are too large, or that the real one lacks, and can choose the wrong order.", "r²SCAN's large moments on Mn made several metals' volumes over 5% too large in our tests."], "caution": "The crystal's structure or ground state is in some doubt; see the notes after the results.", "structure": {"cell": {"a": 9.111, "c": 5.092}, "sites": [["Th", "2a", 0, 0, 0], ["Mn", "8h", 0.2464, 0.7464, 0.25], ["Mn", "8i", 0.2298, 0, 0.529], ["Mn", "8i", 0.3528, 0, 0.0407]], "relaxed_in": "r²SCAN", "starting_structure": "a calculated one from the Materials Project"}, "values": {"mean_charges_e": {"Th": 1.47, "Mn": -0.12}, "charges_of_unlike_sites_e": {"Mn1": -0.24, "Mn2": -0.18, "Mn3": 0.06}, "mean_basin_volumes_Å3": {"Th": 23.8, "Mn": 15.6}}, "ground_state": {"method": "r²SCAN", "program": "our DFT code", "energy_above_hull_meV_per_atom": 19, "magnetic_order": "antiferromagnetic", "kind_of_order_is_decided_in_this_method": false}, "notes_on_the_results": {"notes": ["The remaining notes are on the crystal's structure and ground state.", "The crystal's relaxation began in space group I4/mmm with 13 atoms in the primitive cell, and didn't keep that symmetry.", "The magnetic order is undecided, since the lowest states are too close to rank with confidence.", "Against the structure on which the magnetic orders were first compared, the lowest one's relaxation strains the crystal by up to 1.4% and shifts atoms by up to 0.21 Å."]}, "run_times": {"this_property": ["Our DFT code, r²SCAN single point with Bader charges (26 atoms, 250 k-points, spin-polarised): 2.0 min on 16 vCPUs (AMD EPYC)."]}}